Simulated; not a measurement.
{"reaction": "[Pb(C₂H₇NO)(H₂O)₃]²⁺ ⇌ [Pb(C₂H₇NO)(OH)(H₂O)]⁺ + H₂O + H⁺", "what": "Loss of a proton from Pb(II) with 1 × ethanolamine, at a net charge of +2", "ligand": {"name": "ethanolamine", "as_a_neutral_molecule": "C₂H₇NO", "SMILES_without_its_movable_protons,_and_with_its_donors_numbered": "[NH2:1]CC[O-:2]"}, "about": "An equilibrium in water at 25 °C and infinite dilution, of the sort that decides what wet etches, cleans and polishes dissolve and keep in solution. A complex here has one central atom, and is given in its lowest form found, with whatever number of bound waters that has. Ions and ligands are crossed to fill series, so many of these species would really precipitate, polymerise or react further, or form too slowly to be seen, and none of that is considered.", "series": ["Loss of a proton from M(II) with 1 × ethanolamine, at a net charge of +2", "Loss of a proton from Pb(II) with 1 × L, at a net charge of +2", "Loss of a proton from Pb(II) with n × ethanolamine, at a net charge of +2", "Loss of a proton from Pb(II) with 1 × ethanolamine, at a net charge of q"], "method": {"solvent": "There are two models of the water, both inside a continuum. The fuller one gives each solute 12 explicit outer waters, beyond any that are bound to its centre. The other has no outer waters. The continuum has no hydrogen bonds, and hydrates small or highly charged ions too weakly, so without outer waters a reaction that neutralises charge is often too favourable by many powers of ten.", "structures": "The learned potential OrbMol-v2, with a cheap continuum and corrections from DFT, searched the number of bound waters, the donors, the protons' places, the shape and the conformation. The lowest forms were then relaxed in B3LYP-D4 by PySCF, in C-PCM water with SMD's radii, with def2-SVP on H to F, def2-TZVP on heavier atoms (less the main groups' f functions), and diffuse functions on N, chalcogens and halogens. They were ranked by their free energy in ωB97M-V, the main method, less 8 kJ/mol for each bound water, which is our estimate of its gain from outer waters. The lowest was given outer waters, as were any close second and any likely form with one or two more bound waters, which may last only among outer ones. The lowest of those was then taken, by that method and the potential's vibrations, or by DFT's own where those were in doubt. It's used in every method. The model with no outer waters uses the form from which that cluster was begun, which needn't be its own lowest. Except under its clusters, a species is described below as it is with no outer waters.", "outer_waters": "The learned potential searched about 250 arrangements of the outer waters on that form, and B3LYP-D4 relaxed the whole of the likeliest cluster in which the solute keeps its protons and ligands. Its vibrations are from one-sided differences of DFT's forces, less the potential's estimate of their anharmonic error. A solute X has the chemical potential of X(H₂O)₁₂, less that of (H₂O)₁₂ at a twelfth of the liquid's concentration. One minimum so stands for the liquid's many arrangements. Bound waters may come off as it relaxes, which leaves more than 12 outer ones, and those further ones are subtracted at water's own chemical potential. The solute's conformation isn't searched again among the waters, so it may keep an inner hydrogen bond that they would really open. A free ligand, or an ion with only water's ligands, usually has the mean of two or three independent searches. Any CCSD(T) value with outer waters is ωB97M-V's, plus what CCSD(T) changes in the reaction without them, in which each proton is for this counted as H₃O⁺ less H₂O. There is none if a species has another form among the waters.", "free_energies": "All methods share the terms for nuclear motion: a rigid rotor with B3LYP-D4's unscaled harmonic vibrations, from differences of its forces, with Grimme's free-rotor entropy for modes under about 100 cm⁻¹. Small imaginary wavenumbers, which waters' nearly free turns often give, count as real. The terms include the spin's multiplicity and the symmetry number, which for a complex and its clusters is that of its donors on the nearest ideal polyhedron, halved if it's chiral and its ligand isn't. A linear complex has the whole molecule's, if that is larger. Other forms, conformers and orbital degeneracy aren't counted. Solutes are at 1 mol/L, and water is the pure liquid.", "energies": "Final energies are single points by PySCF, in the def2-TZVPD basis with density fitting, in SMD's continuum of water at 25 °C, with SMD18's radii for Br and I and at least 2 Å for each metal. Elements past Kr have def2's scalar-relativistic core potentials, and there is no other relativity, no spin–orbit coupling and no counterpoise correction. The second continuum is C-PCM, with 1.2 times the van der Waals radii (1.32 Å for H, and at least 2.4 Å for metals) and no surface tensions. The values in a vacuum are on the same structures. There most ions with two or more negative charges don't bind their last electrons, which only the basis holds in. CCSD(T) is a composite estimate of its basis limit in a vacuum, with ωB97M-V's solvation energy added: Hartree–Fock in quadruple zeta, MP2's correlation extrapolated from triple and quadruple zeta (both by PySCF), and Psi4's DLPNO-CCSD(T) less its local MP2 in triple zeta, with its normal cut-offs, but for a tight one on pairs and looser ones on triples. The bases are jun-cc-pV(n+d)Z for H, B to F and Al to Cl, cc-pwCVnZ for the d block, and aug-cc-pwCVnZ less its highest diffuse shell for the heavier p block, with core potentials from Cu on. The d block's outer cores and the heavier p block's d shells are correlated, and other cores are frozen. On 14 small reactions of ours, the local approximation was 0.014 eV (0.6% of their mean size) from canonical CCSD(T) on average, and at most 0.04 eV (3%), and bound every complex a little too weakly.", "water": "With outer waters, a water molecule's chemical potential is the step from (H₂O)₁₂ to (H₂O)₁₃, by the means of about 16 searches of each. Without them, it's that of one molecule in the continuum, at 55.34 mol/L.", "protons": "With outer waters, the proton's chemical potential is calculated, as the step from (H₂O)₁₂ to H⁺(H₂O)₁₂. Without them it isn't calculated: its hydration free energy is −1112.5 kJ/mol, which Tissandier and colleagues derived from measurements (as given by Kelly, Cramer and Truhlar, J. Phys. Chem. B 111, 408).", "properties": "Charges, spins and Wiberg's bond orders are of ωB97M-V's orbitals in SMD, in intrinsic atomic orbitals that are built on the free atoms' Hartree–Fock orbitals. The frontier levels are that calculation's too, where the lowest empty one is often a diffuse state, and the dipole is about the centre of mass.", "tests": "Of 464 species that were searched again with twice the starts, 13 came out over 14 kJ/mol lower with outer waters, which is 2.5 powers of ten in a constant, and 13 as much higher. The largest fall was 25 kJ/mol. Of 925 searches of outer waters on ions that had several, 1 ended over 25 kJ/mol above their middle one, or the lower of two. Such a stray is left out, but wouldn't be noticed in a complex with a ligand, which nearly always has only one. In 189 reactions with no outer waters, ωB97M-V/def2-QZVPPD was 2.9 kJ/mol from the main method on average (4.2% of their free energies' mean size). In 189 reactions with no outer waters, ωB97M-V by Psi4 was 0.9 kJ/mol from the main method on average (1.3% of their free energies' mean size).", "runs": "The runs below include those on rival forms, whose warnings needn't apply to the forms that are used."}, "doubts": ["Some of these results are doubtful; see the notes after them."], "results": [{"model": "with 12 outer waters", "equation": "[Pb(C₂H₇NO)(H₂O)₃]²⁺ ⇌ [Pb(C₂H₇NO)(OH)(H₂O)]⁺ + H₂O + H⁺", "known_error": "Against 183 pKa values of complexes and oxoacids that were measured, or follow from measured constants, ωB97M-V's values with 12 outer waters were 1.6 powers of ten off on average (26% of their mean size), with a mean error of −0.3. The other methods' average misses were: PBE0-D3(BJ) 2.2, r²SCAN-D4 2.6, CCSD(T) 2.1 (on 81). Between like-charged cases that differ only in the ion or the ligand, the 1548 changes were off by 55% of their measured mean size, and 90% of the 1221 of a power of ten or more had the right sign. Within one oxidation state, the 563 changes were off by 80% of their measured mean size, and 85% of the 362 of a power of ten or more had the right sign. The check of ωB97M-V, whose marks were 2 powers of ten, 50% and 85%, was missed. For the 27 with this case's charges, the mean error was −0.4, with a standard deviation of 1.6. For the 4 with this ion, the mean error was −1.1. Too few have this ligand to give an error for those.", "scatter": "Independent searches of one solute's outer waters scatter by about 6 kJ/mol, which here is a standard deviation of about 1.4 in the value.", "pKa": {"ωB97M-V": 7.0, "PBE0-D3(BJ)": 4.4, "r²SCAN-D4": 4.1}, "agreement": "The 3 methods agree in sign, and span 2.9, or 41% of ωB97M-V's value. They share the structures and the model of the water, whose errors aren't in that spread."}, {"model": "with no outer waters", "equation": "[Pb(C₂H₇NO)(H₂O)₄]²⁺ ⇌ [Pb(C₂H₇NO)(OH)]⁺ + 3 H₂O + H⁺", "known_error": "Against 184 pKa values of complexes and oxoacids that were measured, or follow from measured constants, ωB97M-V's values with no outer waters were 3.7 powers of ten off on average (61% of their mean size), with a mean error of −1.6. The other methods' average misses were: PBE0-D3(BJ) 3.7, r²SCAN-D4 3.6, LC-ωPBE-D3(BJ) 3.8, CCSD(T) 4.3 (on 98). Between like-charged cases that differ only in the ion or the ligand, the 1583 changes were off by 91% of their measured mean size, and 87% of the 1256 of a power of ten or more had the right sign. Within one oxidation state, the 564 changes were off by 118% of their measured mean size, and 85% of the 363 of a power of ten or more had the right sign. The check of ωB97M-V, whose marks were 2 powers of ten, 50% and 85%, was missed. For the 27 with this case's charges, the mean error was −3.1, with a standard deviation of 2.6. For the 4 with this ion, the mean error was −1.7. Too few have this ligand to give an error for those.", "pKa": {"ωB97M-V": 4.4, "PBE0-D3(BJ)": 6.4, "r²SCAN-D4": 6.4, "LC-ωPBE-D3(BJ)": 5.6, "CCSD(T)": 4.1}, "agreement": "The 5 methods agree in sign, and span 2.3, or 52% of ωB97M-V's value. They share the structures and the model of the water, whose errors aren't in that spread.", "in_another_continuum": {"ωB97M-V in C-PCM": 6.1}}], "free_energy's_parts_kJ_per_mol": {"ωB97M-V energy in a vacuum": 848.5, "ωB97M-V SMD solvation": 412.5, "the protons' cited hydration": -1112.5, "B3LYP-D4 nuclear motion, with spin and symmetry": -123.4, "total with no outer waters": 25.1, "ωB97M-V change to the model with outer waters": 14.7, "total with 12 outer waters": 39.8}, "species": [{"species": "[Pb(C₂H₇NO)(H₂O)₄]²⁺", "spin": "singlet", "coordination_number": 6, "shape": "distorted pentagonal pyramidal", "bonds_to_the_centre": [{"donor": "amine N of C₂H₇NO", "B3LYP-D4_lengths_Å": [2.471], "ωB97M-V_bond_orders": [0.4]}, {"donor": "alcohol OH of C₂H₇NO", "B3LYP-D4_lengths_Å": [2.741], "ωB97M-V_bond_orders": [0.15]}, {"donor": "H₂O", "B3LYP-D4_lengths_Å": [2.632, 2.639, 2.691, 2.721], "ωB97M-V_bond_orders": [0.2, 0.2, 0.17, 0.16]}], "ωB97M-V_charges_e": {"Pb": 1.27, "C₂H₇NO": 0.35, "H₂O, on average": 0.09}, "the_ligands'_movable_protons_are_on": {"alcohol O, bound to the centre": 1}, "most_positive_proton": {"on": "O", "ωB97M-V_charge_e": 0.424, "B3LYP-D4_bond_length_Å": 0.971}, "ωB97M-V_levels_eV": {"highest filled": -10.248, "lowest empty": 0.543}, "ωB97M-V_dipole_D": 3.39, "ωB97M-V_SMD_solvation_energy_kJ_per_mol": -850.3, "CCSD_T1_diagnostic": 0.011, "B3LYP-D4_zero_point_energy_kJ_per_mol": 511.4, "symmetry_number": 1, "searched": {"relaxations by the learned potential": 352, "constitutions ranked by DFT": 50, "forms that DFT began to relax": 13}, "other_forms": [{"form": "[Pb(C₂H₇NO)(H₂O)₃]²⁺", "spin": "singlet", "shape": "square pyramidal", "donors": {"amine N of C₂H₇NO": 1, "alcohol OH of C₂H₇NO": 1, "H₂O": 3}, "the_ligands'_movable_protons_are_on": {"alcohol O, bound to the centre": 1}, "free_energy_above_it_with_no_outer_waters_kJ_per_mol": {"ωB97M-V": -2.0, "PBE0-D3(BJ)": -4.3, "r²SCAN-D4": 0.6, "LC-ωPBE-D3(BJ)": -6.5}}, {"form": "[Pb(C₂H₇NO)(H₂O)₂]²⁺", "spin": "singlet", "shape": "seesaw", "donors": {"amine N of C₂H₇NO": 1, "alcohol OH of C₂H₇NO": 1, "H₂O": 2}, "the_ligands'_movable_protons_are_on": {"alcohol O, bound to the centre": 1}, "free_energy_above_it_with_no_outer_waters_kJ_per_mol": {"ωB97M-V": -7.5, "PBE0-D3(BJ)": -9.4, "r²SCAN-D4": -3.2, "LC-ωPBE-D3(BJ)": -13.9}}], "B3LYP-D4_harmonic_wavenumbers_cm⁻¹": "3 34 50 62 66 74 79 85 104 114 122 125 153 158 178 191 208 216 271 299 322 332 334 340 364 373 375 406 423 487 543 598 872 887 1001 1019 1071 1097 1176 1228 1292 1320 1394 1442 1453 1483 1563 1565 1577 1582 1586 3042 3059 3098 3126 3472 3549 3680 3752 3754 3760 3785 3814 3831 3834 3839", "B3LYP-D4_atoms_Å": "Pb 0.000 0.000 0.000; N -2.219 -0.551 0.939; C -3.175 0.570 1.042; C -3.246 1.347 -0.257; O -1.937 1.862 -0.542; H -2.063 -0.972 1.859; H -2.599 -1.291 0.342; H -4.184 0.208 1.294; H -2.840 1.231 1.854; H -3.577 0.694 -1.083; H -3.967 2.174 -0.154; O 0.612 -0.826 2.423; O -1.314 -0.961 -2.143; O 0.110 -2.636 -0.015; O -0.236 2.121 1.687; H -0.869 2.556 1.086; H -0.712 -1.042 -2.901; H 1.470 -1.279 2.452; H -0.144 -3.032 0.835; H -0.547 -2.967 -0.650; H -2.002 -0.344 -2.442; H 0.714 -0.059 3.010; H 0.559 2.677 1.665; H -1.915 2.240 -1.435", "forms_compared_with_outer_waters": {"about": "Each is from its own search, and as DFT left it. Their free energies are by ωB97M-V and the learned potential's vibrations, and are unsure by about 10 kJ/mol. ", "forms": [{"form": "[Pb(C₂H₇NO)(H₂O)₃]²⁺", "spin": "singlet", "shape": "square pyramidal", "donors": {"amine N of C₂H₇NO": 1, "alcohol OH of C₂H₇NO": 1, "H₂O": 3}, "the_ligands'_movable_protons_are_on": {"alcohol O, bound to the centre": 1}, "free_energy_kJ_per_mol": 0}, {"form": "[Pb(C₂H₇NO)(H₂O)₄]²⁺", "spin": "singlet", "shape": "pentagonal pyramidal", "donors": {"amine N of C₂H₇NO": 1, "alcohol OH of C₂H₇NO": 1, "H₂O": 4}, "the_ligands'_movable_protons_are_on": {"alcohol O, bound to the centre": 1}, "free_energy_kJ_per_mol": 11}, {"form": "[Pb(C₂H₇NO)(H₂O)₂]²⁺", "spin": "singlet", "shape": "seesaw", "donors": {"amine N of C₂H₇NO": 1, "alcohol OH of C₂H₇NO": 1, "H₂O": 2}, "the_ligands'_movable_protons_are_on": {"alcohol O, bound to the centre": 1}, "free_energy_kJ_per_mol": 15}]}, "its_clusters_with_outer_waters": [{"its_form_in_this_cluster": {"form": "[Pb(C₂H₇NO)(H₂O)₃]²⁺", "spin": "singlet", "shape": "square pyramidal", "donors": {"amine N of C₂H₇NO": 1, "alcohol OH of C₂H₇NO": 1, "H₂O": 3}, "the_ligands'_movable_protons_are_on": {"alcohol O, bound to the centre": 1}}, "hydrogen_bonds_given_to_the_outer_waters": 9, "hydrogen_bonds_taken_from_them": 4, "ωB97M-V_charge_on_them_e": 0.3, "B3LYP-D4_bonds_to_the_centre_Å": {"amine N of C₂H₇NO": [2.49], "alcohol OH of C₂H₇NO": [2.664], "H₂O": [2.585, 2.599, 2.605]}, "ωB97M-V_chemical_potential_less_that_with_no_outer_waters_kJ_per_mol": 6.8}], "the_first_cluster's_B3LYP-D4_atoms_Å": "Pb 0.000 0.000 0.000; N -1.647 -0.411 1.822; C -2.510 0.733 2.172; C -2.997 1.449 0.927; O -1.839 1.914 0.233; H -1.135 -0.733 2.646; H -2.217 -1.203 1.512; H -3.378 0.408 2.769; H -1.922 1.433 2.783; H -3.574 0.766 0.280; H -3.643 2.295 1.210; O 1.615 -0.256 2.028; O -1.848 -1.265 -1.320; O 0.715 -2.481 0.135; O 0.284 3.387 1.228; H -0.553 2.912 1.036; H -1.368 -1.957 -1.831; H 2.460 -0.580 1.646; H 0.220 -2.941 0.858; H 0.405 -2.900 -0.704; H -2.248 -0.635 -1.977; H 1.753 0.611 2.488; H 0.680 2.915 1.996; H -2.032 2.294 -0.657; O 0.961 3.183 -1.439; H 0.851 3.219 -0.456; H 1.491 2.388 -1.604; O -2.885 0.560 -3.007; H -2.746 0.364 -3.946; H -2.399 1.402 -2.841; O -0.267 0.551 5.058; H -1.204 0.756 4.921; H -0.149 -0.358 4.695; O -1.626 2.887 -2.270; H -1.960 3.748 -2.564; H -0.663 3.018 -2.061; O 0.425 -1.884 3.886; H -0.087 -2.539 3.368; H 0.945 -1.389 3.209; O -0.865 -3.632 2.057; H -1.712 -3.469 1.580; H -0.799 -4.594 2.154; O -0.429 -3.458 -2.152; H -1.034 -4.193 -1.872; H 0.012 -3.749 -2.963; O 3.363 -1.749 0.517; H 3.892 -2.434 0.953; H 2.489 -2.169 0.340; O -3.017 -3.003 0.420; H -3.952 -2.851 0.622; H -2.753 -2.313 -0.240; O 1.388 2.031 3.391; H 0.782 1.598 4.039; H 2.096 2.472 3.916; O -2.182 -5.210 -1.040; H -2.608 -4.505 -0.499; H -2.884 -5.545 -1.619; O 3.387 3.272 4.845; H 4.268 2.922 4.634; H 3.452 4.221 4.653"}, {"species": "[Pb(C₂H₇NO)(OH)]⁺", "spin": "singlet", "coordination_number": 3, "shape": "distorted trigonal pyramidal", "bonds_to_the_centre": [{"donor": "amine N of C₂H₇NO", "B3LYP-D4_lengths_Å": [2.496], "ωB97M-V_bond_orders": [0.38]}, {"donor": "alcohol OH of C₂H₇NO", "B3LYP-D4_lengths_Å": [2.53], "ωB97M-V_bond_orders": [0.24]}, {"donor": "OH", "B3LYP-D4_lengths_Å": [2.216], "ωB97M-V_bond_orders": [0.62]}], "ωB97M-V_charges_e": {"Pb": 1.28, "C₂H₇NO": 0.36, "OH": -0.65}, "the_ligands'_movable_protons_are_on": {"alcohol O, bound to the centre": 1}, "most_positive_proton": {"on": "O", "ωB97M-V_charge_e": 0.424, "B3LYP-D4_bond_length_Å": 0.971}, "ωB97M-V_levels_eV": {"highest filled": -9.938, "lowest empty": 0.557}, "ωB97M-V_dipole_D": 10.1, "ωB97M-V_SMD_solvation_energy_kJ_per_mol": -345.4, "CCSD_T1_diagnostic": 0.0146, "B3LYP-D4_zero_point_energy_kJ_per_mol": 294.8, "symmetry_number": 0.5, "searched": {"relaxations by the learned potential": 176, "constitutions ranked by DFT": 32, "forms that DFT began to relax": 9}, "other_forms": [{"form": "[Pb(C₂H₆NO)(H₂O)]⁺", "spin": "singlet", "shape": "trigonal pyramidal", "donors": {"amine N of C₂H₆NO": 1, "alcohol O of C₂H₆NO": 1, "H₂O": 1}, "free_energy_above_it_with_no_outer_waters_kJ_per_mol": {"ωB97M-V": -1.8, "PBE0-D3(BJ)": -3.4, "r²SCAN-D4": -3.6, "LC-ωPBE-D3(BJ)": -1.4}}, {"form": "[Pb(C₂H₇NO)(OH)(H₂O)]⁺", "spin": "singlet", "shape": "trigonal pyramidal", "donors": {"amine N of C₂H₇NO": 1, "OH": 1, "H₂O": 1}, "the_ligands'_movable_protons_are_on": {"alcohol O": 1}, "free_energy_above_it_with_no_outer_waters_kJ_per_mol": {"ωB97M-V": 8.1, "PBE0-D3(BJ)": 2.6, "r²SCAN-D4": -0.3, "LC-ωPBE-D3(BJ)": 10.6}}], "B3LYP-D4_harmonic_wavenumbers_cm⁻¹": "82 107 140 170 194 221 287 341 395 400 489 585 753 866 888 986 1010 1060 1087 1165 1223 1286 1315 1388 1438 1455 1467 1579 3048 3056 3109 3120 3472 3547 3768 3788", "B3LYP-D4_atoms_Å": "Pb 0.000 0.000 0.000; N 1.739 1.154 1.368; C 2.107 0.348 2.549; C 0.865 -0.119 3.278; O 0.081 -0.908 2.360; H 2.560 1.336 0.784; H 1.373 2.067 1.653; H 2.738 0.919 3.250; H 2.686 -0.522 2.202; H 0.269 0.741 3.626; H 1.146 -0.735 4.146; O 1.521 -1.512 -0.558; H 2.207 -1.584 0.124; H -0.799 -1.076 2.733", "forms_compared_with_outer_waters": {"about": "Each is from its own search, and as DFT left it. Their free energies are by ωB97M-V and the learned potential's vibrations, and are unsure by about 10 kJ/mol. ", "forms": [{"form": "[Pb(C₂H₇NO)(OH)(H₂O)]⁺", "spin": "singlet", "shape": "seesaw", "donors": {"amine N of C₂H₇NO": 1, "alcohol OH of C₂H₇NO": 1, "OH": 1, "H₂O": 1}, "the_ligands'_movable_protons_are_on": {"alcohol O, bound to the centre": 1}, "free_energy_kJ_per_mol": 0}, {"form": "[Pb(C₂H₆NO)(H₂O)₃]⁺", "spin": "singlet", "shape": "square pyramidal", "donors": {"amine N of C₂H₆NO": 1, "alcohol O of C₂H₆NO": 1, "H₂O": 3}, "free_energy_kJ_per_mol": 7}, {"form": "[Pb(C₂H₇NO)(OH)(H₂O)₂]⁺", "spin": "singlet", "shape": "seesaw", "donors": {"amine N of C₂H₇NO": 1, "OH": 1, "H₂O": 2}, "the_ligands'_movable_protons_are_on": {"alcohol O": 1}, "free_energy_kJ_per_mol": 20}, {"form": "[Pb(C₂H₆NO)(H₂O)₂]⁺", "spin": "singlet", "shape": "seesaw", "donors": {"amine N of C₂H₆NO": 1, "alcohol O of C₂H₆NO": 1, "H₂O": 2}, "free_energy_kJ_per_mol": 20}]}, "its_clusters_with_outer_waters": [{"its_form_in_this_cluster": {"form": "[Pb(C₂H₇NO)(OH)(H₂O)]⁺", "spin": "singlet", "shape": "seesaw", "donors": {"amine N of C₂H₇NO": 1, "alcohol OH of C₂H₇NO": 1, "OH": 1, "H₂O": 1}, "the_ligands'_movable_protons_are_on": {"alcohol O, bound to the centre": 1}}, "hydrogen_bonds_given_to_the_outer_waters": 5, "hydrogen_bonds_taken_from_them": 4, "ωB97M-V_charge_on_them_e": -0.05, "B3LYP-D4_bonds_to_the_centre_Å": {"amine N of C₂H₇NO": [2.48], "alcohol OH of C₂H₇NO": [2.624], "OH": [2.27], "H₂O": [2.638]}, "ωB97M-V_chemical_potential_less_that_with_no_outer_waters_kJ_per_mol": -12.6}], "the_first_cluster's_B3LYP-D4_atoms_Å": "Pb 0.000 0.000 0.000; N 2.206 0.470 1.031; C 2.563 -0.507 2.072; C 1.423 -0.679 3.058; O 0.251 -1.122 2.358; H 2.922 0.504 0.301; H 2.130 1.416 1.424; H 3.464 -0.196 2.627; H 2.785 -1.468 1.586; H 1.204 0.276 3.562; H 1.704 -1.420 3.824; O 0.841 -1.938 -0.832; H 0.580 -2.665 -0.236; H -0.560 -0.764 2.820; O 1.341 1.062 -2.008; H 2.295 0.768 -1.984; H 0.992 0.796 -2.873; O 3.145 -3.523 -3.589; H 2.250 -3.100 -3.644; H 3.668 -3.100 -4.286; O 3.863 0.254 -1.654; H 3.810 -0.724 -1.478; H 4.522 0.367 -2.355; O -1.800 0.124 3.486; H -2.669 -0.164 3.166; H -1.650 1.018 3.075; O 3.248 -4.130 1.036; H 3.800 -3.807 1.764; H 3.409 -3.496 0.294; O 3.414 -2.341 -1.059; H 2.424 -2.157 -0.956; H 3.470 -2.814 -1.921; O 1.338 3.261 1.765; H 1.698 4.084 2.127; H 1.170 3.443 0.809; O 0.652 -2.382 -3.428; H 0.669 -2.206 -2.437; H 0.594 -1.505 -3.837; O 0.488 -3.779 1.475; H 0.379 -2.886 1.867; H 1.461 -3.902 1.394; O -1.294 2.550 2.396; H -0.342 2.783 2.305; H -1.644 2.670 1.483; O 0.668 3.482 -0.908; H 0.983 2.687 -1.403; H 0.915 4.250 -1.445; O -1.998 3.025 -0.265; H -1.078 3.209 -0.569; H -2.247 2.205 -0.719"}], "notes_on_the_results": {"doubts": ["[Pb(C₂H₇NO)(H₂O)₄]²⁺: In a cluster with outer waters: It has an imaginary wavenumber of 102i cm⁻¹, which was counted as real, so it may not be a minimum."]}, "run_times": ["a search by a learned potential (OrbMol-v2, with a cheap continuum), with single points by B3LYP-D4 in C-PCM water in PySCF, 2 runs (3 to 27 atoms): 18 to 615 s each on 8 vCPUs (AMD EPYC).", "relaxation of the likeliest forms by B3LYP-D4 in C-PCM water, in PySCF, 3 runs (23 to 30 atoms): 472 to 794 s each on 8 vCPUs (AMD EPYC, Intel Xeon).", "a search by a learned potential (OrbMol-v2, with a cheap continuum), with single points and forces by B3LYP-D4 in C-PCM water in PySCF, 2 runs (29 to 30 atoms): 802 to 839 s each on 8 vCPUs (AMD EPYC).", "relaxation of the likeliest forms by B3LYP-D4 in C-PCM water, in PySCF (3 atoms): 17 s on 4 vCPUs (AMD EPYC).", "vibrations by B3LYP-D4 in C-PCM water, in PySCF, 3 runs (3 to 14 atoms): 5 to 499 s each on 4 vCPUs (AMD EPYC, Intel Xeon).", "def2-TZVPD single points in PySCF, in four functionals in SMD water, and in ωB97M-V also in C-PCM and a vacuum, 13 runs (3 to 27 atoms): 11 to 856 s each on 4 vCPUs (AMD EPYC, Intel Xeon).", "vibrations by B3LYP-D4 in C-PCM water, in PySCF, 4 runs (17 to 24 atoms): 151 to 494 s each on 16 vCPUs (AMD EPYC, Intel Xeon).", "a search for forms with more bound waters by a learned potential (OrbMol-v2, with a cheap continuum), with single points by B3LYP-D4 in C-PCM water in PySCF, 2 runs (20 to 27 atoms): 85 to 133 s each on 8 vCPUs (AMD EPYC).", "a search of outer waters by a learned potential (OrbMol-v2, with a cheap continuum), 7 runs (50 to 63 atoms): 535 to 1,285 s each on 32 vCPUs (AMD EPYC, Intel Xeon).", "relaxation with outer waters by B3LYP-D4 in C-PCM water, in PySCF, 7 runs (50 to 63 atoms): 479 to 1,927 s each on 16 vCPUs (AMD EPYC, Intel Xeon).", "def2-TZVPD single points in PySCF, in three functionals in SMD water, 2 runs (60 to 63 atoms): 938 to 1,084 s each on 32 vCPUs (AMD EPYC, Intel Xeon).", "def2-TZVPD single points in PySCF, in three functionals in SMD water, 5 runs (50 to 56 atoms): 920 to 1,404 s each on 16 vCPUs (AMD EPYC, Intel Xeon).", "vibrations with outer waters by B3LYP-D4 in C-PCM water, in PySCF, 5 runs (50 to 60 atoms): 1,607 to 2,242 s each on 32 vCPUs (AMD EPYC, Intel Xeon)."]}